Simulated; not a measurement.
{"formula": "CaAl2Te4", "space_group": "I422", "property": "spin–orbit splittings at the band edges", "method": {"name": "r²SCAN with spin–orbit coupling", "program": "dft", "known_error": "In our tests on 11 semiconductors with no atom heavier than tellurium, r²SCAN's split-off energies were typically 5% under the measured ones (in Carrier and Wei, arXiv:cond-mat/0403409), while its gaps are usually too narrow, and its spin splittings have had only one test against measurement (Sakano et al., arXiv:1205.3005)."}, "notes": ["The bands, and so the gap, were made self-consistent with spin–orbit coupling, with no atom moved.", "Coordinates of k are in the reciprocal axes of the conventional cell.", "The remaining notes are on the crystal's structure and ground state.", "The gap in r²SCAN+rVV10 is typically 20 to 30% too narrow, by our tests.", "With spin–orbit coupling a gap in r²SCAN+rVV10 is usually too narrow, so it needn't be nearer the real one than the gap without."], "values": {"r²SCAN_gap_without_the_coupling_eV": 1.76, "r²SCAN_gap_with_the_coupling_eV": 1.6, "valence_top_at": "Γ", "conduction_bottom_at": "zone-boundary point k = (1, 0, 0)", "valence_spin_splitting_meV": 0, "valence_spin_splitting_coefficient_α_eV_Å": 0.08, "conduction_spin_splitting_meV": 0, "conduction_spin_splitting_coefficient_α_eV_Å": "under 0.05"}, "structure": {"cell": {"a": 8.105, "c": 6.676}, "sites": [["Ca", "2a", 0, 0, 0], ["Al", "4c", 0, 0.5, 0], ["Te", "8j", 0.177, 0.677, 0.25]], "relaxed_in": "r²SCAN+rVV10", "starting_structure": "a calculated one from the Alexandria database"}, "ground_state": {"method": "r²SCAN+rVV10", "program": "dft", "energy_above_hull_meV_per_atom": 27, "magnetic_order": "none"}, "notes_on_the_results": {"notes": ["Without the coupling, neither edge is a threefold level that lies clear of the other bands, so no split-off energy is given.", "Spins at the valence edge: the band's two branches lie within 1 meV of each other. Near Γ they part by 2αk, with a linear coefficient α of 0.08 eV Å along [0 0 1] and under 0.05 across it. The spins point towards the point or away from it, in a radial pattern. Their component along any one axis makes up at most 66% of their squared length, with each direction of k weighted by its splitting squared. Rashba's pattern makes up 0% of the spins' squared length, with the same weights.", "Spins at the conduction edge: the band's two branches lie within 1 meV of each other. Near the zone-boundary point k = (1, 0, 0) they have no splitting that is linear in k, or one with a coefficient under 0.05 eV Å. The fit gives about 0.046, which is too small to be resolved here.", "The remaining notes are on the crystal's structure and ground state.", "Another structure of this formula, one built by analogy with a form of BaAl₂Te₄, in space group P4/nbm, lies 19 meV per atom below the crystal."]}, "run_times": {"this_property": ["r²SCAN single point, 2 runs (7 atoms): 6 s (45 k-points) and 11 s (192 k-points) on 4 vCPUs (AMD EPYC).", "r²SCAN single point with band energies, 2 runs (7 atoms, 45 k-points): 6 s (bands at 13 k-points) and 9 s (bands at 36 k-points) on 4 vCPUs (AMD EPYC).", "r²SCAN+SOC single point with band energies (7 atoms, 45 k-points, with a search for the band edges over many further k-points): 28 s on 16 vCPUs (AMD EPYC).", "Together these used 9.6 vCPU-minutes."]}}